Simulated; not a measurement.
{"formula": "Rb3Ta2AsS11", "space_group": "Cc", "property": "relaxed structure and ground state", "method": {"name": "r²SCAN+rVV10", "program": "dft", "spin_orbit_shift_from": {"band gap": "r²SCAN+rVV10+SOC", "formation energy": "r²SCAN+rVV10+SOC"}, "in_general": "The crystal is relaxed with density functional theory in a plane-wave PAW code, using r²SCAN+rVV10, with spin. That is r²SCAN, a meta-GGA functional, with the nonlocal rVV10 term for dispersion forces. DFT starts from a learned potential's guess (PET-MAD or PET-OMat) where that lies near the starting structure, and from the starting structure too where the guess goes far. A few collinear magnetic orders are tried wherever a moment survives, and the relaxation keeps the starting symmetry unless such an order lowers it. All this is at 0 K, for perfectly ordered crystals, without zero-point energy, spin–orbit coupling or a Hubbard U."}, "values": {"volume_Å3_per_atom": 25.83, "density_g_per_cm3": 3.96, "formation_energy_eV_per_atom": -1.0, "cohesive_energy_eV_per_atom": 4.3, "band_gap_eV": 2.1, "least_direct_gap_eV": 2.18, "formation_energy_with_spin_orbit_eV_per_atom": -0.997, "band_gap_with_spin_orbit_eV": 2.08, "magnetic_order": "none"}, "structure": {"cell": {"a": 14.492, "b": 12.793, "c": 9.602, "beta": 99.45}, "sites": [["Rb", "4a", 0, 0.0655, 0], ["Rb", "4a", 0.1175, 0.4188, 0.7573], ["Rb", "4a", 0.2478, 0.0782, 0.6701], ["Ta", "4a", 0.1998, 0.2303, 0.2773], ["Ta", "4a", 0.3851, 0.2928, 0.091], ["As", "4a", 0.4656, 0.1568, 0.8296], ["S", "4a", 0.0317, 0.1672, 0.681], ["S", "4a", 0.0959, 0.3047, 0.074], ["S", "4a", 0.1177, 0.3424, 0.4293], ["S", "4a", 0.1328, 0.0826, 0.3308], ["S", "4a", 0.202, 0.2085, 0.0217], ["S", "4a", 0.2986, 0.4566, 0.0359], ["S", "4a", 0.3052, 0.4057, 0.2415], ["S", "4a", 0.332, 0.2509, 0.473], ["S", "4a", 0.3658, 0.1673, 0.3024], ["S", "4a", 0.3997, 0.3151, 0.8379], ["S", "4a", 0.4012, 0.1032, 0.0196]], "relaxed_in": "r²SCAN+rVV10", "starting_structure": "a measured one from the Crystallography Open Database", "before_relaxation": {"space_group": "Cc", "cell": {"a": 14.44, "b": 12.801, "c": 9.569, "beta": 99.29}, "sites": [["Rb", "4a", 0, 0.0663, 0], ["Rb", "4a", 0.1193, 0.4194, 0.7569], ["Rb", "4a", 0.2507, 0.0773, 0.6703], ["Ta", "4a", 0.2014, 0.2295, 0.277], ["Ta", "4a", 0.3872, 0.2915, 0.0916], ["As", "4a", 0.4683, 0.1561, 0.8298], ["S", "4a", 0.0332, 0.1669, 0.6801], ["S", "4a", 0.0978, 0.3037, 0.073], ["S", "4a", 0.1197, 0.3425, 0.4296], ["S", "4a", 0.1335, 0.0831, 0.33], ["S", "4a", 0.2045, 0.2077, 0.0213], ["S", "4a", 0.3, 0.4543, 0.0349], ["S", "4a", 0.306, 0.4042, 0.241], ["S", "4a", 0.3334, 0.2501, 0.4741], ["S", "4a", 0.3675, 0.1667, 0.303], ["S", "4a", 0.4019, 0.3134, 0.838], ["S", "4a", 0.4046, 0.1026, 0.0206]]}}, "measured": ["Measured at 100 K: a = 14.440 Å, b = 12.801 Å, c = 9.569 Å and β = 99.29° (Bera et al., Journal of the American Chemical Society, 2008; COD 4101694). The relaxed volume is 0.6% larger. In the measured cell, the relaxed fractional coordinates put every atom within 0.04 Å of its measured place."], "notes_on_the_results": {"notes": ["Relaxed Rb₃Ta₂AsS₁₁: space group Cc, 34 atoms in the primitive cell, 25.83 Å³ per atom, 3.96 g/cm³", "Neighbours: Rb1 has 11 S at 3.30 to 4.06 Å and 1 Ta at 4.02 Å [1 more S at 4.23 Å]. Rb2 has 11 S at 3.30 to 3.97 Å and 1 As at 3.89 Å [1 more S at 4.25 Å]. Rb3 has 10 S at 3.20 to 3.95 Å and 1 As at 3.43 Å [2 more S at 4.32 to 4.35 Å]. Ta1 has 7 S at 2.22 to 2.77 Å [distorted TaS₇ pentagonal bipyramid]. Ta2 has 7 S at 2.22 to 2.84 Å [distorted TaS₇ pentagonal bipyramid]. As has 3 S (1 at 2.24, 1 at 2.25 and 1 at 2.29 Å) and 2 Rb at 3.43 and 3.89 Å. S1 and S4 have 1 Ta at 2.22 Å and 4 Rb at 3.20 to 3.49 Å. S2 has 1 S at 2.09 Å, 1 Ta at 2.45 Å (S–S–Ta 65°) and 3 Rb (1 at 3.39, 1 at 3.43 and 1 at 3.94 Å). S3 has 1 As at 2.25 Å, 1 Ta at 2.48 Å (As–S–Ta 106°) and 2 Rb at 3.30 and 3.47 Å. S5 has 1 S at 2.09 Å, 2 Ta at 2.48 and 2.84 Å and 4 Rb at 3.43 to 3.95 Å. S6 and S8 have 1 S at 2.07 to 2.08 Å, 1 Ta at 2.45 to 2.47 Å (S–S–Ta 65 to 66°) and 2 Rb at 3.27 to 3.46 Å. S7 has 1 S at 2.07 Å, 2 Ta at 2.46 and 2.77 Å and 2 Rb at 3.46 and 3.55 Å. S9 has 1 S at 2.08 Å, 2 Ta at 2.51 and 2.64 Å and 2 Rb at 3.70 and 3.90 Å. S10 and S11 have 1 As at 2.24 to 2.29 Å, 1 Ta at 2.49 to 2.54 Å (As–S–Ta 90 to 92°) and 3 Rb at 3.57 to 4.06 Å. The shortest Ta–Ta distance is 3.55 Å.", "Formation energy: −1.000 eV per atom, from bcc Rb (space group Im-3m), bcc Ta (space group Im-3m), grey As (space group R-3m) and orthorhombic S₈ (space group Fddd).", "Magnetism: no moments survive from a start with parallel spins.", "Band gap (r²SCAN+rVV10): 2.10 eV, indirect, from Γ to a point near k = (0.85, 0, −0.58). The least direct gap is 2.18 eV, at a point near k = (0.71, 0.02, 0.39). Here k is in the reciprocal axes of the conventional cell.", "Band gap in r²SCAN+rVV10, with spin–orbit coupling: 2.08 eV, against 2.10 eV without it. With it the least direct gap is 2.16 eV.", "In r²SCAN+rVV10 the coupling raises the formation energy by 0.003 eV per atom, to −0.997."]}, "run_times": {"this_calculation": ["The learned potential PET-MAD, first guess at the structure, which DFT may not use (34 atoms): 19 s on 4 vCPUs (AMD EPYC).", "r²SCAN+rVV10 single point, 2 runs (34 atoms): 17 s (12 k-points, spin-polarised) and 20 s (48 k-points) on 16 vCPUs (AMD EPYC).", "r²SCAN+rVV10 single point (34 atoms, 8 k-points): 19 s on 4 vCPUs (AMD EPYC).", "r²SCAN+rVV10 relaxation (34 atoms, 12 k-points, 7 steps): 25 s on 16 vCPUs (AMD EPYC).", "r²SCAN+rVV10 single point with band energies, 3 runs (34 atoms, 12 k-points): from 30 s (bands at 44 k-points) to 54 s (bands at 59 k-points) on 16 vCPUs (AMD EPYC), summing to 2.1 min.", "r²SCAN+rVV10+SOC single point with band energies (34 atoms, 8 k-points, bands at 14 k-points): 50 s on 16 vCPUs (AMD EPYC).", "Together these used 65 vCPU-minutes."]}}